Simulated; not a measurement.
{"formula": "K2PdP2", "space_group": "Cmcm", "property": "Seebeck coefficient against doping and temperature", "of": {"carriers": "electrons"}, "method": {"name": "Boltzmann equation at a constant relaxation time, on HSE06's bands with spin–orbit coupling, as our own script fitted them to its levels and r²SCAN's", "program": "The DFT code and BoltzTraP2 26.3.1", "known_error": "In our only tests with gaps over 1 eV in r²SCAN, on three oxides and TiCoSb, whose gaps reach 2.2 eV, it fell short of all 14 measured coefficients, typically by a third."}, "notes": ["BoltzTraP2 interpolated the bands from 468 k-points that symmetry leaves distinct, and misses further points near the edges by about 1 meV.", "Each mass is that of one parabolic band with as many electrons and the same conductivity or Seebeck coefficient.", "The values without an axis are for grains of all orientations side by side.", "While one sign of carrier conducts, the coefficient depends on how the relaxation time changes with energy, and not on its length. The second set of values has scattering in proportion to the density of states, which in doped crystals missed measurements by more, nearly always falling short, and sometimes had the wrong sign.", "Doping only moves the Fermi level in the static crystal's bands, which is crude at 10²¹ per cm³. Phonon drag and polarons are left out, and whether the crystal can be so doped or so heated isn't calculated."], "caution": "Some of these results are doubtful; see the notes after them.", "structure": {"cell": {"a": 6.281, "b": 14.015, "c": 5.838}, "sites": [["K", "4c", 0, 0.2098, 0.25], ["K", "4c", 0, 0.5797, 0.25], ["Pd", "4a", 0, 0, 0], ["P", "8g", 0.1726, 0.8876, 0.25]], "relaxed_in": "r²SCAN+rVV10", "starting_structure": "a calculated one from the Materials Project"}, "values": {"net_doping_per_cm3": [1e+18, 1e+19, 1e+20, 1e+21], "seebeck_coefficient_microvolt_per_K": {"300 K": [-705, -507, -311, -132], "600 K": [-781, -583, -385, -191], "900 K": [-816, -618, -420, -222]}, "seebeck_coefficient_with_scattering_by_density_of_states_microvolt_per_K": {"300 K": [-641, -444, -253, -107], "600 K": [-762, -564, -368, -190], "900 K": [-819, -622, -424, -234]}, "seebeck_coefficient_by_axis_microvolt_per_K": {"a": {"300 K": [-709, -511, -315, -134], "600 K": [-781, -582, -384, -189], "900 K": [-811, -613, -414, -215]}, "b": {"300 K": [-710, -513, -319, -145], "600 K": [-800, -602, -404, -211], "900 K": [-841, -643, -445, -248]}, "c": {"300 K": [-674, -476, -281, -110], "600 K": [-768, -570, -373, -187], "900 K": [-827, -632, -435, -246]}}, "conductivity_over_relaxation_time_1e18_per_ohm_m_s": {"300 K": [0.018, 0.18, 1.8, 16], "600 K": [0.015, 0.15, 1.5, 15], "900 K": [0.014, 0.14, 1.4, 14]}, "conductivity_over_relaxation_time_by_axis_1e18_per_ohm_m_s": {"a": {"300 K": [0.043, 0.43, 4.2, 38], "600 K": [0.036, 0.36, 3.6, 35], "900 K": [0.033, 0.33, 3.3, 32]}, "b": {"300 K": [0.0051, 0.051, 0.5, 4.7], "600 K": [0.0047, 0.047, 0.47, 4.6], "900 K": [0.0048, 0.048, 0.48, 4.8]}, "c": {"300 K": [0.0073, 0.072, 0.69, 5.1], "600 K": [0.005, 0.05, 0.49, 4.4], "900 K": [0.0046, 0.046, 0.46, 4.4]}}, "undoped_seebeck_coefficient_microvolt_per_K": {"900 K": 325}, "undoped_seebeck_coefficient_with_scattering_by_density_of_states_microvolt_per_K": {"900 K": 522}, "undoped_seebeck_coefficient_by_axis_microvolt_per_K": {"a": {"900 K": -470}, "b": {"900 K": -70}, "c": {"900 K": 978}}, "undoped_conductivity_over_relaxation_time_1e18_per_ohm_m_s": {"900 K": 0.0005}, "undoped_conductivity_over_relaxation_time_by_axis_1e18_per_ohm_m_s": {"a": {"900 K": 0.00059}, "b": {"900 K": 0.00012}, "c": {"900 K": 0.00079}}, "undoped_carriers_of_each_sign_per_cm3": {"900 K": 1.2e+16}, "fermi_level_above_the_conduction_band_bottom_eV": {"300 K": [-0.15, -0.09, -0.03, 0.05], "600 K": [-0.35, -0.23, -0.11, 0.02], "900 K": [-0.57, -0.39, -0.21, -0.02]}, "conductivity_mass_in_electron_masses": {"300 K": [1.5, 1.5, 1.6, 1.8], "600 K": [1.8, 1.8, 1.8, 1.9], "900 K": [2.0, 2.0, 2.0, 2.1]}, "seebeck_mass_in_electron_masses": {"300 K": [5.1, 5.1, 5.2, 5.1], "600 K": [4.6, 4.6, 4.6, 4.4], "900 K": [4.1, 4.1, 4.1, 3.9]}, "highest_power_factor_over_relaxation_time_1e10_W_per_m_K2_s": {"300 K": 29, "600 K": 53, "900 K": 68}, "doping_at_that_power_factor_per_cm3": {"300 K": 7e+20, "600 K": 1e+21, "900 K": 1e+21}, "seebeck_coefficient_at_that_power_factor_microvolt_per_K": {"300 K": -157, "600 K": -191, "900 K": -222}, "gap_of_these_bands_eV": 1.77}, "ground_state": {"method": "r²SCAN+rVV10", "program": "dft", "energy_above_hull_meV_per_atom": 0, "magnetic_order": "none"}, "notes_on_the_results": {"notes": ["The bands are r²SCAN's, corrected by a fit to HSE06's own levels at 38 k-points. Near the edges the fit misses a point that is left out of it by about 6 meV, on average.", "The bands have a gap of 1.77 eV, against a gap of 1.10 eV in r²SCAN with spin–orbit coupling.", "Within 0.3 eV of their bottom, the conduction bands have minima at a point near k = (0.54, 0.01, 0.33) (4 valleys), at the zone-boundary point k = (0.5, 0.5, 0.5) (2 valleys, 0.04 eV higher), at Γ (one valley, 0.21 eV higher) and at a point near k = (0.5, 0, 0) (2 valleys, 0.29 eV higher). Here k is in the reciprocal axes of the conventional cell. Valleys with a barrier of under 15 meV between them count as one.", "The undoped values hang on the gap, and the coefficient above all on the assumption that electrons and holes have the same relaxation time. At 900 K they hold only for a perfect crystal, since a real one's defects can outnumber so few carriers. At 900 K the coefficient can be tens of μV/K off, since the sums count no state over 18 kT from the Fermi level. At 300 and 600 K the gap is too wide for the sums to give them.", "The highest power factor is sought among the dopings of 10¹⁷ to 10²¹ per cm³ that give the coefficient the carriers' own sign, and leave the Fermi level within 0.5 eV of the gap. At 600 and 900 K it is still rising at one of those limits.", "The remaining notes are on the crystal's structure and ground state.", "At its size, the gap in r²SCAN+rVV10 is typically 20 to 40% too narrow, by our tests, and can be under half the real one."]}, "run_times": {"this_property": ["r²SCAN single point, 2 runs (10 atoms): 8 s (36 k-points) and 14 s (160 k-points) on 4 vCPUs (AMD EPYC).", "r²SCAN single point with band energies, 3 runs (10 atoms, 36 k-points): from 11 s (bands at 15 k-points) to 19 s (bands at 65 k-points) on 4 vCPUs (AMD EPYC), summing to 42 s.", "r²SCAN+SOC single point with band energies, 8 runs (10 atoms, 36 k-points): from 7 s (bands at 8 k-points) to 30 s (bands at 127 k-points) on 16 vCPUs (AMD EPYC), summing to 2.6 min.", "Gaussian-process model of a hybrid's correction to the bands, 3 runs: 2 to 3 s each on 4 vCPUs (AMD EPYC), summing to 7 s.", "HSE06+SOC single point with band energies, 2 runs (10 atoms, 3×3×3 k-mesh, light settings): 68 s (bands at 12 k-points) and 73 s (bands at 18 k-points) on 16 vCPUs (AMD EPYC).", "BoltzTraP2, band interpolation and Boltzmann transport (10 atoms, 8 bands, 468 irreducible k-points): 5 s on 4 vCPUs (AMD EPYC).", "BoltzTraP2, band interpolation and search for valleys (10 atoms, 8 bands, 468 irreducible k-points): 3 s on 4 vCPUs (AMD EPYC).", "Together these used 84 vCPU-minutes."]}}